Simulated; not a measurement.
{"series": "Ions by the loss of X from Al(SiH3)X, in the gas", "what_changes": "the ligand X", "about": "These values are gathered from the members' own records, and the series may have further members that aren't given here. A pair of members is compared in the methods that have both. The methods disagree on it if two put it in opposite orders, each by more than any stated margin, and it's otherwise too close to tell if one is within that margin. Signs are counted likewise. A percentage is null where the mean size is within the margin. Agreement between methods doesn't show that they're right.", "quantities": [{"quantity": "the threshold at 0 K of dissociative attachment, with the electron on what is lost, in eV", "methods_and_checks": ["A threshold is the least energy that an electron has to bring for the parts at rest, with no barrier or resonance calculated, and a negative one means that the step gives out energy. Single points in PySCF, in a triple-zeta basis with diffuse functions (quadruple zeta for CCSD(T)), on ωB97X-D3(BJ) structures, with a shared spin–orbit shift and, unless the value is vertical, zero-point energy. A member may never have been made. Each ion has the lowest form that any start reached. Other isomers weren't searched for, and may lie lower. Thresholds of attachment aren't checked against measurements."], "members": [{"member": "e⁻ + AlH(SiH3) → Al(SiH3) + H⁻ (X = H)", "ωB97M-V": 1.28, "PBE0-D3(BJ)": 1.62, "r²SCAN-D4": 1.74, "B2GP-PLYP-D3(BJ)": 1.63, "CCSD(T)": 1.41}, {"member": "e⁻ + AlMe(SiH3) → Al(SiH3) + CH3⁻ (X = Me)", "ωB97M-V": 1.92, "PBE0-D3(BJ)": 2.25, "r²SCAN-D4": 2.35, "B2GP-PLYP-D3(BJ)": 2.1, "CCSD(T)": 1.96}, {"member": "e⁻ + Al(SiH3)2 → Al(SiH3) + SiH3⁻ (X = SiH3, silyl)", "ωB97M-V": 0.1, "PBE0-D3(BJ)": 0.5, "r²SCAN-D4": 0.6, "B2GP-PLYP-D3(BJ)": 0.44, "CCSD(T)": 0.25}, {"member": "e⁻ + Al(SiH3)Cl → Al(SiH3) + Cl⁻ (X = Cl)", "ωB97M-V": 0.12, "PBE0-D3(BJ)": 0.39, "r²SCAN-D4": 0.56, "B2GP-PLYP-D3(BJ)": 0.29, "CCSD(T)": 0.2}], "agreement": {"margin": 0.05, "all methods": {"on_each_member's_sign": {"agree": 4, "disagree": 0}, "on_each_pair's_order": {"agree": 5, "disagree": 0, "too_close_to_tell": 1}}, "PBE0-D3(BJ) against ωB97M-V": {"on_each_member's_sign": {"agree": 4, "disagree": 0}, "on_each_pair's_order": {"agree": 5, "disagree": 0, "too_close_to_tell": 1}, "mean_difference": 0.335, "mean_absolute_difference_as_percent_of_the_mean_size": 39.2, "mean_absolute_difference_in_changes_between_members_as_percent_of_their_mean_size": 6.0}, "r²SCAN-D4 against ωB97M-V": {"on_each_member's_sign": {"agree": 4, "disagree": 0}, "on_each_pair's_order": {"agree": 5, "disagree": 0, "too_close_to_tell": 1}, "mean_difference": 0.458, "mean_absolute_difference_as_percent_of_the_mean_size": 53.5, "mean_absolute_difference_in_changes_between_members_as_percent_of_their_mean_size": 3.5}, "B2GP-PLYP-D3(BJ) against ωB97M-V": {"on_each_member's_sign": {"agree": 4, "disagree": 0}, "on_each_pair's_order": {"agree": 5, "disagree": 0, "too_close_to_tell": 1}, "mean_difference": 0.26, "mean_absolute_difference_as_percent_of_the_mean_size": 30.4, "mean_absolute_difference_in_changes_between_members_as_percent_of_their_mean_size": 10.6}, "CCSD(T) against ωB97M-V": {"on_each_member's_sign": {"agree": 4, "disagree": 0}, "on_each_pair's_order": {"agree": 5, "disagree": 0, "too_close_to_tell": 1}, "mean_difference": 0.1, "mean_absolute_difference_as_percent_of_the_mean_size": 11.7, "mean_absolute_difference_in_changes_between_members_as_percent_of_their_mean_size": 5.7}}}, {"quantity": "the threshold at 0 K of dissociative ionisation, in eV", "methods_and_checks": ["A threshold is the least energy that an electron has to bring for the parts at rest, with no barrier or resonance calculated, and a negative one means that the step gives out energy. Single points in PySCF, in a triple-zeta basis with diffuse functions (quadruple zeta for CCSD(T)), on ωB97X-D3(BJ) structures, with a shared spin–orbit shift and, unless the value is vertical, zero-point energy. A member may never have been made. Each ion has the lowest form that any start reached. Other isomers weren't searched for, and may lie lower. The check that follows covers only the members that are marked as within it. On 16 measured thresholds of dissociative ionisation (of halomethanes, three hydrides and three carbonyls), ωB97M-V is off by a mean of 0.25 eV (2.1%), which passes the limit of 3% that was set beforehand, as do its trends."], "members": [{"member": "e⁻ + AlH(SiH3) → Al(SiH3)⁺ + H + 2 e⁻ (X = H)", "ωB97M-V": 9.38, "PBE0-D3(BJ)": 9.5, "r²SCAN-D4": 9.65, "B2GP-PLYP-D3(BJ)": 9.4, "CCSD(T)": 9.59}, {"member": "e⁻ + AlMe(SiH3) → Al(SiH3)⁺ + CH3 + 2 e⁻ (X = Me)", "ωB97M-V": 9.31, "PBE0-D3(BJ)": 9.48, "r²SCAN-D4": 9.45, "B2GP-PLYP-D3(BJ)": 9.32, "CCSD(T)": 9.47}, {"member": "e⁻ + Al(SiH3)2 → Al(SiH3)⁺ + SiH3 + 2 e⁻ (X = SiH3, silyl)", "ωB97M-V": 8.88, "PBE0-D3(BJ)": 9.11, "r²SCAN-D4": 9.1, "B2GP-PLYP-D3(BJ)": 8.95, "CCSD(T)": 9.08}, {"member": "e⁻ + Al(SiH3)Cl → Al(SiH3)⁺ + Cl + 2 e⁻ (X = Cl)", "ωB97M-V": 11.04, "PBE0-D3(BJ)": 11.21, "r²SCAN-D4": 11.36, "B2GP-PLYP-D3(BJ)": 11.07, "CCSD(T)": 11.18}], "agreement": {"margin": 0.05, "all methods": {"on_each_member's_sign": {"agree": 4, "disagree": 0}, "on_each_pair's_order": {"agree": 5, "disagree": 0, "too_close_to_tell": 1}}, "PBE0-D3(BJ) against ωB97M-V": {"on_each_member's_sign": {"agree": 4, "disagree": 0}, "on_each_pair's_order": {"agree": 5, "disagree": 0, "too_close_to_tell": 1}, "mean_difference": 0.172, "mean_absolute_difference_as_percent_of_the_mean_size": 1.8, "mean_absolute_difference_in_changes_between_members_as_percent_of_their_mean_size": 5.0}, "r²SCAN-D4 against ωB97M-V": {"on_each_member's_sign": {"agree": 4, "disagree": 0}, "on_each_pair's_order": {"agree": 6, "disagree": 0}, "mean_difference": 0.237, "mean_absolute_difference_as_percent_of_the_mean_size": 2.5, "mean_absolute_difference_in_changes_between_members_as_percent_of_their_mean_size": 9.0}, "B2GP-PLYP-D3(BJ) against ωB97M-V": {"on_each_member's_sign": {"agree": 4, "disagree": 0}, "on_each_pair's_order": {"agree": 6, "disagree": 0}, "mean_difference": 0.0325, "mean_absolute_difference_as_percent_of_the_mean_size": 0.3, "mean_absolute_difference_in_changes_between_members_as_percent_of_their_mean_size": 2.9}, "CCSD(T) against ωB97M-V": {"on_each_member's_sign": {"agree": 4, "disagree": 0}, "on_each_pair's_order": {"agree": 6, "disagree": 0}, "mean_difference": 0.177, "mean_absolute_difference_as_percent_of_the_mean_size": 1.8, "mean_absolute_difference_in_changes_between_members_as_percent_of_their_mean_size": 3.8}}}, {"quantity": "the threshold at 0 K of dissociative attachment, with the electron on what remains, in eV", "methods_and_checks": ["A threshold is the least energy that an electron has to bring for the parts at rest, with no barrier or resonance calculated, and a negative one means that the step gives out energy. Single points in PySCF, in a triple-zeta basis with diffuse functions (quadruple zeta for CCSD(T)), on ωB97X-D3(BJ) structures, with a shared spin–orbit shift and, unless the value is vertical, zero-point energy. A member may never have been made. Each ion has the lowest form that any start reached. Other isomers weren't searched for, and may lie lower. Thresholds of attachment aren't checked against measurements."], "members": [{"member": "e⁻ + AlH(SiH3) → Al(SiH3)⁻ + H (X = H)", "ωB97M-V": 1.47, "PBE0-D3(BJ)": 1.38, "r²SCAN-D4": 1.48, "B2GP-PLYP-D3(BJ)": 1.51, "CCSD(T)": 1.43}, {"member": "e⁻ + AlMe(SiH3) → Al(SiH3)⁻ + CH3 (X = Me)", "ωB97M-V": 1.4, "PBE0-D3(BJ)": 1.35, "r²SCAN-D4": 1.28, "B2GP-PLYP-D3(BJ)": 1.43, "CCSD(T)": 1.31}, {"member": "e⁻ + Al(SiH3)2 → Al(SiH3)⁻ + SiH3 (X = SiH3, silyl)", "ωB97M-V": 0.98, "PBE0-D3(BJ)": 0.99, "r²SCAN-D4": 0.93, "B2GP-PLYP-D3(BJ)": 1.06, "CCSD(T)": 0.92}, {"member": "e⁻ + Al(SiH3)Cl → Al(SiH3)⁻ + Cl (X = Cl)", "ωB97M-V": 3.14, "PBE0-D3(BJ)": 3.09, "r²SCAN-D4": 3.19, "B2GP-PLYP-D3(BJ)": 3.18, "CCSD(T)": 3.02}], "agreement": {"margin": 0.05, "all methods": {"on_each_member's_sign": {"agree": 4, "disagree": 0}, "on_each_pair's_order": {"agree": 5, "disagree": 0, "too_close_to_tell": 1}}, "PBE0-D3(BJ) against ωB97M-V": {"on_each_member's_sign": {"agree": 4, "disagree": 0}, "on_each_pair's_order": {"agree": 5, "disagree": 0, "too_close_to_tell": 1}, "mean_difference": -0.045, "mean_absolute_difference_as_percent_of_the_mean_size": 2.9, "mean_absolute_difference_in_changes_between_members_as_percent_of_their_mean_size": 4.6}, "r²SCAN-D4 against ωB97M-V": {"on_each_member's_sign": {"agree": 4, "disagree": 0}, "on_each_pair's_order": {"agree": 6, "disagree": 0}, "mean_difference": -0.0275, "mean_absolute_difference_as_percent_of_the_mean_size": 3.3, "mean_absolute_difference_in_changes_between_members_as_percent_of_their_mean_size": 8.7}, "B2GP-PLYP-D3(BJ) against ωB97M-V": {"on_each_member's_sign": {"agree": 4, "disagree": 0}, "on_each_pair's_order": {"agree": 6, "disagree": 0}, "mean_difference": 0.0475, "mean_absolute_difference_as_percent_of_the_mean_size": 2.7, "mean_absolute_difference_in_changes_between_members_as_percent_of_their_mean_size": 2.3}, "CCSD(T) against ωB97M-V": {"on_each_member's_sign": {"agree": 4, "disagree": 0}, "on_each_pair's_order": {"agree": 6, "disagree": 0}, "mean_difference": -0.0775, "mean_absolute_difference_as_percent_of_the_mean_size": 4.4, "mean_absolute_difference_in_changes_between_members_as_percent_of_their_mean_size": 4.1}}}]}